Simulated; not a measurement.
{"material": "amorphous SiO₂/largely crystalline HfO₂ with an oxide layer of 50% Sc and 50% Ta, at 10.9×10¹⁴ cations/cm²", "family": "thinner and thicker dipole layers between amorphous silica and largely crystalline hafnia", "design": {"dopant": "Ta", "codopant": "Sc", "share": 50, "cations": 12}, "added_cations_1e14_per_cm2": {"Sc": 5.44, "Ta": 5.44}, "method": "Learned potentials made this structure. NEP89 quenched the two films, and PET-MAD relaxed them, and then, with every mass set to 25 u, melted the middle of the stack at 5000 K, held it at 3200 K for 4.5 ps, cooled it to 1400 K in 9 ps and then to 100 K, and relaxed it. r²SCAN at 500 eV (PAW, Γ point, dipole correction) then relaxed it for up to 12 steps, towards 0.12 eV/Å. Atoms tagged 0 stayed where the potentials put them, and those tagged 2 moved as one body. The undoped stacks' and crystalline oxides' values were calculated beforehand in the DFT code, with the same PAW files. A threshold shift is the vacuum step of a blank, which is the same stack with a layer of HfO₂, less this stack's. The blank's layer has as many cations as this one. What HSE06 adds to the blank is taken from a blank with eight. No cell was tested for whether bonds still join the silica to the hafnia.", "check_against_measurements": "At this dose the method failed its check. With La, Al and Y, mean shifts from the blank were 0.37 V off, where predicting no shift gives 0.29, though the three came out in the measured order. From the stack with no layer, which wasn't the check's zero, they were 0.20 V off. The measured values were interpolated or scaled from other doses, and the other elements and quantities are unchecked at this one. Measured with Sc alone, in other stacks: −0.05 V for a whole film of its oxide, with fixed charge taken out (Adachi et al., ECS Transactions 11(4), 157, 2007). Measured with Ta alone, in other stacks: about +0.1 V from a cap of unknown dose (Sato et al., VLSI Symposium 2008).", "limits": "There is no silicon channel, gate metal or fixed charge, and the layer was put at the interface by hand. The potentials have no explicit long-range electrostatics. PET-MAD's energies favour large dipoles more than r²SCAN's do, so it probably exaggerates differences between layers. The slab's free faces can set its gap. The melt's height is fixed by an assumed volume for each oxide, which the added thickness mostly repeats.", "note": "This is one small glass. Its step scatters from glass to glass by 0.6 to 1.2 V, depending on the layer, so only the mean of many is a prediction. A state's shares are as the DFT code divides it among the atoms, and another division would give other shares.", "zero_of_the_shifts": "The blank only adds HfO₂ to HfO₂, which should shift nothing, yet its vacuum step lies 0.41 ± 0.05 V from that of the stack with no layer, for an unknown cause. So the zero of these shifts is unsure by about that much, and those from the blank were mostly more negative than the measured ones. This layer's mean shift is negative from the blank and positive from the stack with no layer, so the calculation doesn't show which way it moves a threshold.", "threshold_shift_of_all_cells_V": {"mean": -0.111, "standard_error": 0.075, "cells": 128, "mean_from_the_stack_with_no_layer": 0.299}, "r2SCAN": {"vacuum_step_hafnia_less_silica_eV": -1.103, "slab_gap_eV": 4.016, "highest_filled_state_shares": {"O": 0.95, "Si": 0.0, "Hf": 0.05, "Sc": 0.0, "Ta": 0.0}, "lowest_empty_state_shares": {"O": 0.32, "Si": 0.0, "Hf": 0.13, "Sc": 0.08, "Ta": 0.46}, "threshold_shift_V": -0.641, "largest_force_left_eV_per_angstrom": 0.106, "dopants": {"Sc": {"effective_coordination_number": 4.75, "oxygen_bond_angstrom": 2.075, "share_of_its_oxygens_on_Si": 0.32, "share_of_its_oxygens_on_Hf": 0.57}, "Ta": {"effective_coordination_number": 4.75, "oxygen_bond_angstrom": 1.922, "share_of_its_oxygens_on_Si": 0.14, "share_of_its_oxygens_on_Hf": 0.69}}, "Si_O_Si_bridges": 43, "oxygens_on_one_Si": 10, "O_O_bonds": 0}, "structure_from_the_learned_potentials": {"cell_angstrom": [10.5, 10.5, 31.0], "elements": "O O O O Si O O Si Si Si O O Si O O O O Si Si O O O O O Si Si O Si O O O O O Si Si Si O Si Si Si Si O O O O O O Si O O O O O O O O O O Si Si Si O O Si O O Si O O O Si O O O O O Hf O O Hf O O O O Hf O O O O O O O Hf O Hf O Hf O O Hf O O Hf Hf Hf Hf O Hf Hf O O Hf O O Hf O O O O O O Hf Hf O Hf O O O O O Hf Hf Hf O O Hf O Hf O O Hf O O O Sc Sc O O O Ta O O O Sc O O O O O Ta Sc O Sc O Ta O O Sc O O Ta Ta O O O O O Ta O O", "tags": "101101000001100010010001011001010111111110001101100101011110111010010001211112222122122111112211122211121112211212122121211121121212222212211222111111111111111111111111111111111111", "positions_angstrom": [[2.121, 6.247, 10.62], [8.428, 9.501, 7.624], [1.176, 2.538, 9.885], [9.126, 10.049, 14.504], [6.46, 1.243, 6.147], [4.317, 4.723, 17.788], [7.334, 5.438, 5.864], [0.918, 10.482, 6.661], [5.293, 10.36, 8.392], [8.407, 6.592, 6.323], [3.147, 2.494, 6.23], [8.696, 4.602, 12.259], [7.43, 8.0, 11.414], [2.041, 4.934, 6.2], [6.105, 4.55, 8.114], [6.341, 0.931, 7.74], [5.268, 0.05, 10.001], [0.314, 2.493, 8.474], [7.405, 8.448, 8.319], [2.204, 9.506, 10.324], [0.814, 1.424, 7.384], [8.409, 8.034, 5.492], [5.873, 8.886, 7.931], [3.96, 7.791, 11.406], [0.693, 5.272, 7.068], [3.004, 9.106, 11.694], [3.903, 10.253, 12.345], [3.574, 0.929, 6.276], [9.287, 2.164, 8.867], [4.821, 3.151, 10.426], [3.861, 0.274, 7.751], [2.634, 7.146, 14.89], [2.281, 0.068, 5.763], [0.798, 9.384, 9.495], [3.681, 6.277, 10.947], [10.206, 5.117, 12.0], [6.247, 1.232, 12.481], [0.759, 6.487, 9.804], [9.144, 1.166, 10.176], [7.268, 5.294, 12.431], [1.97, 8.609, 14.519], [7.872, 6.982, 7.815], [10.147, 10.115, 5.713], [5.003, 0.852, 5.477], [6.461, 9.196, 11.931], [0.179, 7.965, 9.923], [0.218, 3.897, 7.733], [6.335, 0.17, 11.259], [4.154, 2.71, 12.988], [9.927, 5.966, 6.297], [1.153, 6.205, 8.296], [3.782, 5.158, 12.196], [7.592, 0.254, 5.487], [1.669, 1.468, 12.401], [3.555, 4.084, 8.241], [7.676, 0.631, 10.438], [4.683, 5.632, 9.878], [6.218, 4.021, 12.413], [0.768, 2.409, 11.501], [6.264, 4.364, 6.482], [4.653, 3.777, 11.94], [10.223, 10.48, 9.944], [10.169, 5.481, 10.416], [4.898, 4.13, 9.154], [9.696, 1.965, 11.483], [6.743, 2.852, 6.032], [3.355, 4.049, 6.615], [0.804, 3.903, 12.225], [0.94, 9.397, 7.865], [4.732, 4.597, 5.927], [8.635, 9.6, 6.014], [7.677, 8.394, 9.88], [4.627, 9.518, 23.707], [8.471, 6.282, 19.758], [9.916, 3.776, 17.803], [2.99, 4.329, 21.819], [7.811, 2.957, 17.901], [7.396, 0.772, 25.467], [2.098, 9.516, 23.501], [0.856, 2.519, 25.089], [7.396, 7.774, 25.479], [1.864, 5.629, 17.468], [7.396, 4.267, 25.473], [4.953, 4.272, 25.516], [2.28, 2.488, 21.29], [4.952, 7.766, 25.518], [4.632, 2.521, 23.702], [6.208, 7.874, 21.381], [8.75, 4.296, 21.77], [7.28, 3.902, 19.587], [0.607, 3.423, 20.637], [3.314, 0.738, 21.825], [6.101, 2.519, 25.096], [9.874, 9.518, 23.71], [9.917, 7.803, 20.089], [8.535, 0.661, 21.919], [7.401, 6.002, 21.358], [4.954, 0.771, 25.518], [7.347, 6.027, 23.518], [6.1, 9.518, 25.099], [8.384, 9.281, 19.656], [0.934, 7.978, 21.524], [0.988, 3.725, 16.459], [0.851, 6.019, 25.092], [9.549, 2.316, 21.409], [7.385, 9.583, 21.35], [0.676, 1.082, 21.707], [3.513, 7.769, 23.987], [6.096, 6.02, 25.099], [0.369, 5.492, 15.506], [0.509, 6.015, 20.079], [8.76, 7.77, 24.0], [7.209, 5.917, 13.89], [7.346, 9.52, 23.514], [5.273, 3.98, 19.352], [4.63, 6.021, 23.699], [10.208, 4.273, 25.52], [2.218, 0.862, 19.514], [2.149, 7.772, 25.465], [0.427, 9.563, 19.63], [9.876, 6.022, 23.706], [2.028, 6.13, 21.371], [2.201, 0.178, 17.313], [4.176, 0.187, 17.933], [3.516, 4.27, 23.984], [3.46, 7.485, 21.938], [4.791, 1.483, 15.092], [2.103, 2.521, 23.501], [2.247, 8.258, 17.322], [2.149, 4.266, 25.458], [1.703, 9.857, 21.24], [3.518, 0.769, 23.984], [8.764, 4.271, 23.999], [10.209, 0.77, 25.518], [9.879, 2.523, 23.706], [0.854, 9.516, 25.091], [8.649, 7.766, 21.845], [8.766, 0.77, 23.996], [2.149, 0.767, 25.455], [8.034, 7.363, 15.794], [3.717, 6.686, 17.512], [2.1, 6.025, 23.505], [10.207, 7.767, 25.523], [7.351, 2.525, 23.512], [1.9, 5.458, 13.992], [9.131, 8.037, 14.23], [3.525, 9.252, 20.22], [7.76, 2.01, 14.825], [5.93, 0.126, 20.456], [0.8, 7.038, 16.73], [0.464, 8.291, 15.154], [4.135, 2.521, 20.12], [2.373, 2.138, 16.941], [9.478, 0.168, 18.696], [0.162, 0.246, 16.974], [9.008, 1.949, 19.531], [7.557, 4.695, 16.905], [5.719, 3.952, 15.09], [8.706, 7.959, 12.356], [4.234, 0.54, 19.74], [4.244, 3.171, 16.354], [5.059, 7.759, 18.558], [9.71, 4.664, 19.601], [2.649, 4.075, 15.236], [6.07, 2.353, 14.069], [10.066, 7.449, 17.974], [6.813, 6.46, 11.415], [3.134, 1.004, 13.588], [3.21, 6.366, 19.68], [2.47, 10.043, 15.182], [6.835, 5.945, 15.742], [4.618, 7.552, 20.357], [5.808, 2.656, 17.83], [0.013, 2.417, 15.254], [5.548, 5.632, 20.596], [5.167, 6.65, 16.111], [1.921, 8.747, 12.899], [9.305, 1.007, 15.574], [8.254, 1.039, 17.194], [0.272, 6.225, 13.003]]}, "structure_after_r2SCAN": {"cell_angstrom": [10.5, 10.5, 31.0], "elements": "O O O O Si O O Si Si Si O O Si O O O O Si Si O O O O O Si Si O Si O O O O O Si Si Si O Si Si Si Si O O O O O O Si O O O O O O O O O O Si Si Si O O Si O O Si O O O Si O O O O O Hf O O Hf O O O O Hf O O O O O O O Hf O Hf O Hf O O Hf O O Hf Hf Hf Hf O Hf Hf O O Hf O O Hf O O O O O O Hf Hf O Hf O O O O O Hf Hf Hf O O Hf O Hf O O Hf O O O Sc Sc O O O Ta O O O Sc O O O O O Ta Sc O Sc O Ta O O Sc O O Ta Ta O O O O O Ta O O", "tags": "101101000001100010010001011001010111111110001101100101011110111010010001211112222122122111112211122211121112211212122121211121121212222212211222111111111111111111111111111111111111", "positions_angstrom": [[2.092, 6.194, 10.662], [8.428, 9.501, 7.624], [1.177, 2.552, 9.886], [9.271, 9.724, 14.467], [6.46, 1.243, 6.147], [4.378, 4.364, 17.799], [7.334, 5.438, 5.864], [0.918, 10.482, 6.661], [5.293, 10.36, 8.392], [8.407, 6.592, 6.323], [3.147, 2.494, 6.23], [8.661, 4.54, 12.229], [7.421, 7.925, 11.394], [2.041, 4.934, 6.2], [6.105, 4.55, 8.114], [6.341, 0.931, 7.74], [5.274, 0.018, 9.999], [0.314, 2.493, 8.474], [7.405, 8.448, 8.319], [2.224, 9.426, 10.324], [0.814, 1.424, 7.384], [8.409, 8.034, 5.492], [5.873, 8.886, 7.931], [3.959, 7.704, 11.446], [0.693, 5.272, 7.068], [2.984, 9.01, 11.712], [3.869, 10.165, 12.367], [3.574, 0.929, 6.276], [9.287, 2.164, 8.867], [4.828, 3.106, 10.39], [3.861, 0.274, 7.751], [2.733, 6.889, 14.73], [2.281, 0.068, 5.763], [0.814, 9.356, 9.496], [3.659, 6.199, 10.981], [10.16, 5.086, 12.006], [6.301, 1.165, 12.409], [0.753, 6.464, 9.81], [9.167, 1.144, 10.159], [7.228, 5.232, 12.397], [2.043, 8.367, 14.496], [7.872, 6.982, 7.815], [10.147, 10.115, 5.713], [5.003, 0.852, 5.477], [6.477, 9.136, 11.918], [0.172, 7.944, 9.918], [0.218, 3.897, 7.733], [6.382, 0.095, 11.211], [4.203, 2.571, 12.978], [9.927, 5.966, 6.297], [1.153, 6.205, 8.296], [3.753, 5.024, 12.18], [7.592, 0.254, 5.487], [1.685, 1.456, 12.392], [3.555, 4.084, 8.241], [7.714, 0.559, 10.386], [4.661, 5.611, 9.883], [6.216, 3.944, 12.37], [0.773, 2.388, 11.497], [6.264, 4.364, 6.482], [4.661, 3.654, 11.933], [10.277, 10.485, 9.942], [10.154, 5.471, 10.432], [4.898, 4.13, 9.154], [9.702, 1.942, 11.476], [6.743, 2.852, 6.032], [3.355, 4.049, 6.615], [0.789, 3.89, 12.234], [0.94, 9.397, 7.865], [4.732, 4.597, 5.927], [8.635, 9.6, 6.014], [7.678, 8.367, 9.874], [4.637, 9.02, 23.71], [8.511, 5.812, 19.765], [9.994, 3.369, 17.778], [3.032, 3.847, 21.817], [7.872, 2.558, 17.81], [7.406, 0.274, 25.47], [2.108, 9.018, 23.504], [0.866, 2.02, 25.092], [7.406, 7.276, 25.482], [1.922, 5.276, 17.416], [7.405, 3.769, 25.476], [4.962, 3.774, 25.518], [2.312, 2.015, 21.27], [4.962, 7.268, 25.521], [4.641, 2.022, 23.705], [6.23, 7.384, 21.419], [8.752, 3.804, 21.762], [7.348, 3.442, 19.51], [0.636, 2.973, 20.674], [3.331, 0.268, 21.813], [6.111, 2.021, 25.099], [9.884, 9.02, 23.713], [9.95, 7.341, 20.102], [8.561, 0.163, 21.914], [7.441, 5.537, 21.361], [4.964, 0.273, 25.521], [7.357, 5.529, 23.521], [6.109, 9.02, 25.102], [8.397, 8.797, 19.659], [0.96, 7.485, 21.533], [1.03, 3.426, 16.414], [0.86, 5.521, 25.095], [9.579, 1.814, 21.396], [7.414, 9.093, 21.35], [0.716, 0.615, 21.696], [3.523, 7.271, 23.99], [6.105, 5.522, 25.102], [0.421, 5.176, 15.468], [0.543, 5.546, 20.059], [8.77, 7.272, 24.003], [7.17, 5.851, 13.859], [7.355, 9.022, 23.517], [5.339, 3.506, 19.309], [4.64, 5.523, 23.702], [10.218, 3.774, 25.523], [2.252, 0.461, 19.452], [2.159, 7.274, 25.468], [0.424, 9.139, 19.689], [9.886, 5.524, 23.709], [2.051, 5.636, 21.36], [2.286, -0.058, 17.306], [4.236, -0.224, 17.938], [3.526, 3.772, 23.987], [3.468, 7.008, 21.947], [4.858, 1.28, 15.033], [2.112, 2.023, 23.504], [2.33, 7.863, 17.285], [2.159, 3.768, 25.461], [1.718, 9.363, 21.257], [3.528, 0.271, 23.987], [8.774, 3.773, 24.002], [10.219, 0.272, 25.521], [9.888, 2.024, 23.709], [0.864, 9.018, 25.094], [8.677, 7.279, 21.854], [8.776, 0.272, 23.999], [2.159, 0.269, 25.458], [8.284, 6.987, 15.803], [3.788, 6.338, 17.539], [2.11, 5.527, 23.508], [10.217, 7.269, 25.526], [7.361, 2.027, 23.515], [1.922, 5.202, 13.939], [9.289, 7.657, 14.138], [3.511, 8.789, 20.237], [7.82, 1.713, 14.848], [5.952, -0.366, 20.481], [0.846, 6.716, 16.726], [0.572, 7.997, 15.186], [4.208, 2.049, 20.102], [2.476, 1.874, 16.894], [9.486, -0.308, 18.66], [0.242, -0.087, 16.981], [9.072, 1.49, 19.505], [7.679, 4.318, 16.825], [5.82, 3.756, 15.053], [8.709, 7.826, 12.303], [4.262, 0.056, 19.762], [4.3, 2.944, 16.29], [5.07, 7.424, 18.616], [9.744, 4.177, 19.617], [2.697, 3.802, 15.149], [6.164, 2.155, 14.057], [10.138, 7.104, 18.001], [6.776, 6.399, 11.383], [3.118, 0.908, 13.611], [3.241, 5.912, 19.683], [2.541, 9.792, 15.171], [6.977, 5.661, 15.75], [4.644, 7.074, 20.391], [5.866, 2.301, 17.72], [0.113, 2.072, 15.216], [5.606, 5.179, 20.534], [5.329, 6.354, 16.219], [1.89, 8.61, 12.886], [9.403, 0.659, 15.551], [8.315, 0.628, 17.15], [0.172, 6.155, 13.085]]}, "run_times": ["melt and quench of 2 cells with the learned potential PET-MAD, 64 runs (180 atoms): 2,666 to 7,675 s each on 4 vCPUs (AMD EPYC, Intel Xeon).", "r²SCAN relaxation, 128 runs (180 atoms): 144 to 955 s each on 16 vCPUs (AMD EPYC, Intel Xeon).", "HSE06 single point, 4 runs (180 atoms): 532 to 933 s each on 16 vCPUs (AMD EPYC)."]}